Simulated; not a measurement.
{"formula": "Sr3Ni", "space_group": "Cmcm", "property": "Bader charges", "method": {"name": "r²SCAN+rVV10, with Bader's analysis of the density", "program": "our DFT code", "known_error": "In our tests on over 100 crystals, our DFT code's and VASP's mean charges of an element differed by 0.01 e in the median, and by about 0.3 e at most, in perchlorates, where our DFT code's match a calculation with all the electrons."}, "notes": ["Sites are numbered by element in the order of the structure's list, and are given only where an element's atoms differ by 0.05 e or more.", "A Bader charge is not an oxidation state: in a salt it's usually smaller, and in an alloy it also counts how the atoms share the space.", "Our own script averages the atoms' charges, and gives any maximum of the density on a bond between two like atoms of a non-metal or metalloid to those atoms.", "Electrons between the atoms, as in an electride, count as an atom's unless the density has a maximum there."], "structure": {"cell": {"a": 4.182, "b": 13.939, "c": 10.335}, "sites": [["Sr", "4c", 0, 0.0913, 0.25], ["Sr", "8f", 0, 0.3519, 0.0733], ["Ni", "4c", 0, 0.7444, 0.25]], "relaxed_in": "r²SCAN+rVV10", "starting_structure": "a calculated one from the Alexandria database"}, "values": {"mean_charges_e": {"Sr": 0.78, "Ni": -2.35}, "charges_of_unlike_sites_e": {"Sr1": 0.75, "Sr2": 0.8}, "mean_basin_volumes_Å3": {"Sr": 33.7, "Ni": 49.4}}, "ground_state": {"method": "r²SCAN+rVV10", "program": "our DFT code", "energy_above_hull_meV_per_atom": 108, "magnetic_order": "none"}, "run_times": {"this_property": ["Our DFT code, r²SCAN+rVV10 single point with Bader charges (8 atoms, 288 k-points): 19 s on 16 vCPUs (AMD EPYC)."]}}